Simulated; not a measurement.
{"molecule": "MoCl4I", "what": "The cross section and rate for the ionisation of tetrachloroiodomolybdenum by electrons, with its polarisability, in the gas", "formula": "Cl4IMo", "about": "Each species is calculated as one molecule in vacuum, in its lowest form found. Molecules are chosen to fill series, and some have never been made.", "series": ["The ions of MoCl4X, in the gas", "The ions of MoClₙI, in the gas", "The ions of MoCl₅₋ₙIₙ, in the gas"], "method": {"structure": "The lowest form found of the neutral, a doublet, from starts that the learned potential OrbMol-v2 proposed. It was relaxed in ωB97X-D3(BJ), in PySCF.", "cross_section": "The binary-encounter-Bethe (BEB) model of Kim and Rudd (Phys. Rev. A 50, 3954), a formula with no fitted constant, on the binding and kinetic energies of Hartree–Fock orbitals from PySCF 2.15.1. Those are in def2-TZVP. The level with the largest share (72%) of the orbital that ωB97X-D3(BJ)'s ion lacks is moved to ωB97M-V's vertical ionisation energy, as is any that lies above that, and the others keep Hartree–Fock's energies, which are often too deep. The rates depend strongly on those levels, so they're rougher than the peak. It's the total over all the ions that a collision gives, but leaves out excitation followed by autoionisation. Orbitals of like energies are listed together. Atoms beyond Ne have that basis uncontracted, and SBKJC core potentials, after Huo and Kim (Chem. Phys. Lett. 319, 576). Ionisation from those cores is left out.", "on_G₀W₀'s_levels": "The same sum, on ωB97X-D3(BJ)'s orbitals in that basis, with their binding energies from PySCF's G₀W₀ (density-fitted, by analytic continuation), and with no level moved. Each estimates a band of the photoelectron spectrum, without spin–orbit coupling, though beyond about 20 eV a real band often breaks up into satellites. Levels that DFT puts deeper than 40 eV only keep DFT's energies, and are marked so. A level's make-up is Löwdin's, in the free atoms' orbitals. Each spin has levels of its own, which only roughly stand for the ion's multiplets.", "dipole_and_polarisability": "ωB97M-V without its VV10 term, in PySCF, with all electrons in x2c-TZVPPall and diffuse functions. The polarisability is the electronic part alone, from the dipole in small static fields."}, "checks_against_measurements": ["On 1 measured peak cross section of a transition metal's compound, BEB on Hartree–Fock's levels is off by 0.30 Å² (2.0%), but that is too few to judge. BEB on G₀W₀'s levels is off by 9.7%.", "The rates, and the cross sections away from the peak, aren't checked.", "On 23 measured first photoelectron bands of transition metals' compounds (mostly closed shells), G₀W₀ is off by a mean of 0.25 eV (2.6%) and at most 0.7 eV, which passes the limit of 5% that was set beforehand. Their deeper levels aren't checked.", "On 16 measured polarisabilities (of hydrides, halides, three metallocenes and OsO4), ωB97M-V is off by a mean of 0.31 Å³ (3.6%), which passes the limit of 6% that was set beforehand, as do its trends. It had no case like this one, so this counts as unchecked."], "doubts": ["Some of these results are doubtful; see the notes after them."], "vertical_ionisation_energy_eV": {"ωB97M-V": 9.3, "PBE0-D3(BJ)": 8.96, "r²SCAN-D4": 8.61, "B2GP-PLYP-D3(BJ)": 8.53, "CCSD(T)": 8.85}, "Hartree–Fock_orbitals_[binding_eV,kinetic_eV,electrons]": [[10.6, 17.1, 2], [11.2, 15.7, 2], [11.9, 38.1, 1, "moved to the ionisation energy"], [12.1, 25.4, 3], [12.5, 25.5, 4], [12.7, 23.4, 1], [13.7, 21.3, 3], [14.2, 23.0, 3], [14.7, 23.1, 3], [15.6, 22.5, 2], [15.8, 28.2, 4], [16.5, 30.3, 2], [17.3, 42.4, 1], [25.2, 11.7, 2], [29.4, 15.9, 4], [30.6, 16.0, 4], [54.3, 50.8, 2], [56.1, 50.5, 2], [57.4, 50.6, 2], [86.7, 33.4, 1], [88.5, 33.2, 1]], "BEB_cross_section_Å²": {"10 eV": 0.0489, "12 eV": 0.534, "15 eV": 2.81, "20 eV": 7.96, "30 eV": 14.6, "50 eV": 19.6, "70 eV": 20.4, "100 eV": 19.6, "200 eV": 15.1, "500 eV": 8.71, "1000 eV": 5.23}, "its_peak": {"eV": 69, "Å²": 20.4}, "BEB_rate_coefficient_for_Maxwellian_electrons_m³_per_s": {"kT = 2 eV": {"value": 4.3e-16, "with_the_methods'_highest_and_lowest_ionisation_energies": [4.3e-16, 4.8e-16]}, "kT = 3 eV": {"value": 3.9e-15, "with_the_methods'_highest_and_lowest_ionisation_energies": [3.9e-15, 4.1e-15]}, "kT = 5 eV": {"value": 2.7e-14, "with_the_methods'_highest_and_lowest_ionisation_energies": [2.7e-14, 2.8e-14]}, "kT = 10 eV": {"value": 1.5e-13, "with_the_methods'_highest_and_lowest_ionisation_energies": [1.5e-13, 1.5e-13]}}, "on_G₀W₀'s_levels": {"G₀W₀_levels_[binding_eV,kinetic_eV,electrons,make-up]": [[9.3, 38.1, 1, "45% I 5p, 35% Mo 4d"], [9.8, 18.1, 1, "74% I 5p, 26% Cl 3p"], [10.0, 25.5, 1, "51% Cl 3p, 41% I 5p"], [10.5, 16.9, 2, "73% I 5p, 24% Cl 3p"], [11.1, 25.9, 3, "94% Cl 3p"], [11.5, 25.1, 5, "91% Cl 3p"], [12.4, 20.5, 1, "49% I 5p, 40% Cl 3p"], [12.6, 21.9, 2, "64% Cl 3p, 26% I 5p"], [12.9, 23.0, 3, "89% Cl 3p"], [13.3, 23.7, 3, "70% Cl 3p"], [13.9, 31.1, 1, "50% Mo 4d, 43% Cl 3p"], [14.1, 24.4, 2, "70% Cl 3p, 30% Mo 4d"], [14.2, 27.4, 2, "74% Cl 3p"], [14.2, 30.7, 2, "66% Cl 3p, 29% Mo 4d"], [14.7, 31.0, 2, "65% Cl 3p, 29% Mo 4d"], [21.7, 11.8, 2, "90% I 5s"], [24.6, 16.0, 4, "91% Cl 3s"], [25.6, 16.1, 4, "89% Cl 3s"], [48.6, 50.5, 2, "98% Mo 4p", "DFT's"], [49.7, 50.4, 4, "98% Mo 4p", "DFT's"], [76.6, 33.4, 2, "98% Mo 4s", "DFT's"]], "BEB_cross_section_Å²": {"10 eV": 0.0649, "12 eV": 1.08, "15 eV": 4.57, "20 eV": 10.7, "30 eV": 18.2, "50 eV": 23.5, "70 eV": 24.1, "100 eV": 22.8, "200 eV": 17.4, "500 eV": 9.87, "1000 eV": 5.9}, "its_peak": {"eV": 65, "Å²": 24.1}, "BEB_rate_coefficient_for_Maxwellian_electrons_m³_per_s": {"kT = 2 eV": 6.9e-16, "kT = 3 eV": 5.8e-15, "kT = 5 eV": 3.8e-14, "kT = 10 eV": 1.9e-13}, "agreement": "Its first level, at 9.32 eV, is within 1% of ωB97M-V's vertical ionisation energy without its spin–orbit shift. Its peak is 18% above that on Hartree–Fock's levels, and its rate at kT = 3 eV is 49% above theirs."}, "in_ωB97M-V": {"dipole_moment_D": 0.44, "mean_polarisability_Å³": 21.8}, "atoms_in_ωB97X-D3(BJ)_Å": "Mo 0.000 0.000 0.000; Cl -1.332 -0.438 -1.713; Cl -0.940 -1.727 1.163; Cl 2.021 -0.807 0.368; Cl 0.874 1.773 -1.145; I -0.883 1.615 1.752", "notes_on_the_results": {"doubts": ["ωB97M-V is 0.44 eV from CCSD(T) for the vertical ionisation energy, so the main value is unsure.", "CCSD(T) is unsure, since its triples move it by 0.62 eV for the vertical ionisation energy."]}, "run_times": ["ωB97X-D3(BJ) relaxations of a neutral species, with its vibrations, and its single points in four functionals and with spin–orbit coupling, and its ions at that structure, its Hartree–Fock orbitals and its dipole in small fields, in PySCF (6 atoms): 2,787 s on 8 vCPUs (AMD EPYC).", "ωB97X-D3(BJ) single points of a neutral and its cation, with the neutral's Hartree–Fock orbitals and G0W0 levels, in PySCF (6 atoms): 220 s on 8 vCPUs (Intel Xeon)."]}